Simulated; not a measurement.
{"title": "A matched pair for the selective deposition of Ru: Ru(tmm)(CO)₃, with no inhibitor, on Cu(100) and on SiO₂", "precursor": "Ru(tmm)(CO)₃ [tricarbonyl(trimethylenemethane)ruthenium]", "co-reactant": "H₂ [hydrogen]", "series": ["Selective deposition: Ru(tmm)(CO)₃ [tricarbonyl(trimethylenemethane)ruthenium], with no inhibitor, on two surfaces. The first is each member in turn, and the second is amorphous SiO₂ with 4.1 OH per nm²", "Selective deposition: each precursor, with no inhibitor, on two surfaces. The first is bare Cu(100), and the second is amorphous SiO₂ with 4.1 OH per nm²"], "method": "Plane-wave PAW DFT, on periodic slabs. Learned potentials quenched any glass and proposed the poses and paths, and r²SCAN+rVV10 refined the lowest, so it gives the structures, bond lengths and charges. The other functionals' energies are single points on those structures, with hybrids only where the slab has a gap. A lower pose or path may exist, and only a few sorts of first reaction were searched.", "known_errors": "Such calculations failed our test of whether they predict a measured selectivity. A kinetic rule, which we fixed beforehand, turned their energies into a call of growth on one surface, on the other, or with no selectivity. It was right for 22 of 50 published cases (44%), where always saying “no selectivity” is right for 25. Of the 25 selective cases it got 6 and had 3 backwards, and it called 9 of the other 25 selective. Where all the functionals agreed it was right for 19 of 38. On 24 further cases it got 11, as does that same guess. This tests the slabs, the energies and that rule together, and says nothing of any one energy's accuracy. The simpler comparisons of rates that are given here weren't tested themselves, and neither they nor the methods' agreement should be read as a forecast of whether or where a film grows. Each surface is one small, ideal patch, which is taken to stay as it is. A rate is that of the most reactive site that was found, however scarce, so a face with few such sites can seem as reactive as one with many. Steps, grain boundaries, dirt, later reactions, the precursor's decomposition in the gas and the growth of nuclei are left out, so a ratio of first steps' rates isn't a film's selectivity. This method's transition states missed our check against measurements: r²SCAN+rVV10 put 18 of 19, mostly of small molecules on silicon and metals, lower against the gas than experiments do, and was off by 0.38 eV on average (76% of their mean size, or 3.7 decades in a rate at 250 °C), and rev-vdW-DF2 by 0.30 eV (59%). A second check judged r²SCAN+rVV10's mean errors by pass marks that we fixed beforehand. Its measurements are mostly of small molecules, and its desorptions mostly of weakly bound ones, near 200 K. The 55 free-energy barriers to desorption from metals were 22% off, mostly too high, which passes, but is no better than guessing one value for all (rev-vdW-DF2 was 30% off, mostly too low, and misses). Without Au and Ag r²SCAN+rVV10's error is 32%, which would miss. The 31 on bare oxides and graphite were 18% off, which passes (rev-vdW-DF2 was 29% off, and misses). The 20 prefactors of desorption were 1.5 decades off, mostly too high, which only just passes, but is no better than guessing one value for all. The 16 free-energy barriers to a first reaction on metals were 26% off, mostly too low, which misses (rev-vdW-DF2 was 26% off, mostly too low, and misses). The 14 free-energy barriers to a layer's decomposition on metals were 51% off, mostly too high, which misses, and is no better than guessing one value for all (rev-vdW-DF2 was 50% off, and misses). The worst was four times too high, in a perfect layer that left its fragments no free site, and 3 more layers gave no value. The 10 chances that a precursor reacts at a collision were 4.2 decades off, too high in 8, which misses, and is no better than guessing one value for all (rev-vdW-DF2 was 4.0 decades off, too high in 8, and misses). About half of those references are our estimates from the dose that saturates a face, whereas the calculation is for its best site. The 12 chances that H₂ or CH₄ reacts at a collision with a metal were 1.6 decades off, too high in 12, which passes (rev-vdW-DF2 was 1.0 decades off, too high in 10, and passes). The 43 full layers' densities were 27% off, which misses. On metals the outcome was right for 42 of 43 molecules that react on heating, and 18 of 27 that leave whole, which misses. Another 5 of its slowest cases hadn't ended. No rate was checked for a precursor of Mo, Ru or Hf, on a native oxide, or for any precursor on a layer. The SiO₂ slab isn't in its lowest form. The values here count from the slab as it was prepared, unless they say otherwise.", "definitions": "Energies are electronic ones, in eV, with no zero-point term. A binding energy, a top and a reaction energy count from the surface and the molecule apart, and are negative where they lie lower. A reaction's top is its highest saddle, or what stands in for one, and its products may lie higher still. Its barrier is that top above the whole molecule's bound state, as it's given. No barrier was searched between that state and the gas or a path's start, so the desorption barrier is taken as the binding's size. A reaction's values are those of the site where its path was followed, and its product may lie lower at another. A table of the fastest reaction's rates takes each method's own fastest at each temperature. A star marks what is bound to the surface, and ·H a molecule or ligand that has taken up a hydrogen.", "rates": {"about": "Rates are by transition-state theory, from each named method's energies on r²SCAN+rVV10's structures, with a value for each temperature. The spread is the range of the methods' logarithms. rev-vdW-DF2 and optB88-vdW are close kin, so their agreement shows little. Gases are ideal, with their translation, rigid rotation, symmetry number and spin. Calculated vibrations are r²SCAN+rVV10's harmonic ones, of the whole molecule and of the surface's light atoms that it engages. A small imaginary one counts as real, and any under 50 cm⁻¹ is raised to that. Estimated vibrations come from a rule of ours, which turns a gas's rigid motions into soft vibrations and is fitted to calculated ones, so their prefactors are only typical ones. On 919 calculated states, most of them outside that fit, it misses the free energy's thermal part by 12% on average (about 13-fold in a rate at 280 °C), and by far more with bulky ligands, so it's shifted to match a like calculated state where there is one. Where H₂ meets a precursor's fragment, the estimate for a top or an added product is instead the median of the like calculated ones, which misses those by 7% on average. Every site is taken to cover 0.2 nm², to match the calculated one, to ignore its neighbours and to trap each molecule that strikes it while it's empty. Desorption follows from that by detailed balance. “At once” marks a constant over kT/h, about 10¹³ s⁻¹, where this theory fails and no spread is given. A reaction's rate is how fast an unreacted site is converted for good, if that were its only reaction. A product can fall back until its by-product leaves, or until a further step uses it up, which is assumed to take a second. Only the time that a site spends unreacted is counted, so a rate can exceed that step's. An H atom that splits off an arriving molecule on a metal is assumed not to return. The rate includes the wait for a molecule, so it can't exceed the collisions, and methods that all reach that limit may still differ on the barrier. Tunnelling, other conformers and a weakly bound molecule's free gliding are left out, so the spread isn't the whole error. These are single steps on an ideal face, and not rates of growth.", "celsius": [150, 250, 350], "pressures_Pa": {"precursor": 10, "co-reactant": 100}}, "surfaces": {"Cu(100)": {"is": "bare Cu(100)", "work_function_eV": {"r²SCAN+rVV10": 4.66}}, "SiO₂": {"is": "amorphous SiO₂ with 4.1 OH per nm²", "note": "This is one patch of 1.5 nm² of one glass, whose sites differ from each other and from other patches'. It has strained small rings, and hollows about 5 Å deep.", "its_form_here": "These are the values of another form of the surface, 0.02 eV below the prepared one in r²SCAN+rVV10, to which it relaxed once a molecule was taken off.", "slab's_band_edges_from_the_vacuum_eV": {"r²SCAN+rVV10": {"highest_filled": -7.92, "lowest_empty": -1.73}, "HSE06-D3(BJ)": {"highest_filled": -8.86, "lowest_empty": -1.55}}}}, "precursor_on_the_clean_surfaces": {"Cu(100)": {"doubts": ["Some of these results are doubtful; see the notes after them."], "whole_molecule": {"held_by": "6 bonds between its C and the face's Cu and 4 bonds between its Ru and the face's Cu", "shortest_distances_Å": {"its C to the face's Cu": 2.05, "its Ru to the face's Cu": 2.58}, "its_most_stretched_bond": "Ru–C, by 119%", "bader_charge_of_the_bound_molecule_e": -0.93, "binding_energy_eV": {"r²SCAN+rVV10": -2.06, "rev-vdW-DF2": -1.32, "optB88-vdW": -1.36, "spread": "0.74 eV (36%)"}, "vibrations": "calculated", "desorption": {"log10_prefactor_per_second_at_250_C": 17.4, "log10_rate_constant_per_second": {"r²SCAN+rVV10": [-7.3, -2.6, 0.6], "rev-vdW-DF2": [1.4, 4.5, 6.6], "optB88-vdW": [4.2, 6.3]}}}, "fastest_reaction_by_r²SCAN+rVV10_at_250_C": {"equation": "Ru(tmm)(CO)₃ → Ru(tmm)(CO)₂* + CO*", "doubts": ["Some of these results are doubtful; see the notes after them."], "sort": "scission of its Ru–CO bond", "lengths_at_its_top_Å": {"Ru–C, parting": 2.69}, "bader_charge_of_the_gas's_atoms_at_its_end_e": -0.61, "barrier_eV": {"r²SCAN+rVV10": 0.82, "rev-vdW-DF2": 0.83, "optB88-vdW": 0.89, "spread": "0.07 eV (9%)"}, "top_eV": {"r²SCAN+rVV10": -1.24, "rev-vdW-DF2": -0.5, "optB88-vdW": -0.47, "spread": "0.77 eV (62%)"}, "reaction_energy_eV": {"r²SCAN+rVV10": -2.16, "rev-vdW-DF2": -1.47, "optB88-vdW": -1.5, "spread": "0.69 eV (32%)"}, "vibrations": "calculated", "log10_prefactor_per_second_at_250_C": 12.6, "notes_on_the_results": {"doubts": ["By r²SCAN+rVV10 at 250 °C its product mostly falls back, so its rate rests on the assumed further step, and would be higher if that is quicker, as when its parts move apart on the metal or one of them desorbs.", "Its reaction energy is that of a lower form of the product, to which no way was calculated."]}}, "other_reactions": [{"equation": "Ru(tmm)(CO)₃ → C₇H₅O₃Ru* + H*, by C–H scission", "r²SCAN+rVV10": {"reaction_energy_eV": -0.92}}], "notes_on_the_results": {"doubts": ["The bound molecule has a bond far longer than in the gas (Ru–C, by 119%), so it's only loosely called whole. Its binding, and the barriers that count from it, are those of a molecule that has already opened or partly come apart."]}}, "SiO₂": {"cell": "1.45 nm², 101 atoms before the gas, 1×1 k-points and 540 eV", "whole_molecule": {"held_by": "1 hydrogen bond between its O and the face's H", "shortest_distances_Å": {"its O to the face's H": 2.04}, "bader_charge_of_the_bound_molecule_e": 0.04, "binding_energy_eV": {"rev-vdW-DF2": -0.73, "optB88-vdW": -1.06, "HSE06-D3(BJ)": -0.93, "ωB97M-V": -0.89}, "vibrations": "calculated", "desorption": {"log10_prefactor_per_second_at_250_C": 17.6, "log10_rate_constant_per_second": {"r²SCAN+rVV10": [8.8, 10.5, 11.6], "rev-vdW-DF2": [10.3, 11.7, 12.7], "optB88-vdW": [6.3, 8.5, 9.9], "HSE06-D3(BJ)": [7.9, 9.8, 11.0], "ωB97M-V": [8.4, 11.4]}}}, "fastest_reaction_by_r²SCAN+rVV10_at_250_C": {"equation": "O–H* + Ru(tmm)(CO)₃ → O–Ru(CO)₃(tmm·H)*", "doubts": ["Some of these results are doubtful; see the notes after them."], "sort": "addition of the face's O–H to its tmm ligand and its Ru", "lengths_at_its_top_Å": {"O–H, parting": 1.51, "H–C, forming": 1.3, "Ru–O, forming": 3.41}, "bader_charge_of_the_gas's_atoms_at_its_end_e": 0.73, "barrier_eV": {"r²SCAN+rVV10": 1.03, "rev-vdW-DF2": 0.96, "optB88-vdW": 0.96, "HSE06-D3(BJ)": 1.05, "ωB97M-V": 1.02, "spread": "0.09 eV (9%)"}, "top_eV": {"r²SCAN+rVV10": 0.17, "rev-vdW-DF2": 0.24, "optB88-vdW": -0.1, "HSE06-D3(BJ)": 0.12, "ωB97M-V": 0.13, "spread": "0.34 eV (200%)"}, "reaction_energy_eV": {"r²SCAN+rVV10": -1.23, "rev-vdW-DF2": -1.05, "optB88-vdW": -1.39, "HSE06-D3(BJ)": -1.19, "ωB97M-V": -1.33, "spread": "0.34 eV (28%)"}, "vibrations": "calculated", "log10_prefactor_per_second_at_250_C": 12.0, "notes_on_the_results": {"doubts": ["By r²SCAN+rVV10 at 250 °C its product mostly falls back, so its rate rests on the assumed further step, and would be higher if that is quicker.", "Its reaction energy is that of a lower form of the product, to which no way was calculated."]}}, "other_reactions": [{"equation": "Ru(tmm)(CO)₃ → Ru(tmm)(CO)₂* + CO", "doubts": ["Some of these results are doubtful; see the notes after them."], "r²SCAN+rVV10": {"top_eV": 1.03, "reaction_energy_with_the_by_product_in_the_gas_eV": 0.93}, "notes_on_the_results": {"doubts": ["Its saddle is very loose, or another motion's."]}}]}}, "co_reactant_on_the_clean_surface": {"Cu(100)": {"whole_molecule": {"held_by": "no bond or hydrogen bond, going by distances", "shortest_distances_Å": {"its H to the face's Cu": 1.81}, "its_most_stretched_bond": "H–H, by 6%", "bader_charge_of_the_bound_molecule_e": -0.02, "binding_energy_eV": {"r²SCAN+rVV10": -0.08, "rev-vdW-DF2": 0.05, "optB88-vdW": 0.08, "spread": "0.16 eV"}, "vibrations": "calculated", "desorption": {"log10_rate_constant_per_second": {"r²SCAN+rVV10": ["at once", "at once", "at once"], "rev-vdW-DF2": ["at once", "at once", "at once"], "optB88-vdW": ["at once", "at once", "at once"]}}}, "fastest_reaction_by_r²SCAN+rVV10_at_250_C": {"equation": "H₂ → H* + H*", "doubts": ["Some of these results are doubtful; see the notes after them."], "sort": "scission of its H–H bond", "lengths_at_its_top_Å": {"H–H, parting": 1.08}, "bader_charge_of_the_gas's_atoms_at_its_end_e": -0.6, "barrier_eV": {"r²SCAN+rVV10": 0.32, "rev-vdW-DF2": 0.39, "optB88-vdW": 0.46, "spread": "0.14 eV (44%)"}, "top_eV": {"r²SCAN+rVV10": 0.23, "rev-vdW-DF2": 0.44, "optB88-vdW": 0.54, "spread": "0.31 eV (135%)"}, "reaction_energy_eV": {"r²SCAN+rVV10": -0.64, "optB88-vdW": -0.18}, "vibrations": "calculated", "log10_prefactor_per_second_at_250_C": 12.0, "notes_on_the_results": {"doubts": ["By r²SCAN+rVV10 at 250 °C its H could return within a second, so its rate holds only if that H is carried off."]}}, "log10_rate_of_the_fastest_reaction_per_site_per_second": {"r²SCAN+rVV10": [1.9, 2.5], "rev-vdW-DF2": [-0.6, 0.2, 0.9], "optB88-vdW": [-1.8, -0.7, 0.1]}}}, "comparison": {"about": "These are calculated steps on ideal slabs, and no forecast of whether or where a film grows, even where the methods agree. A rule that we built on such steps called 22 of 50 published cases of selective deposition rightly (44%), where always saying “no selectivity” gets 25. What follows comes from the same states as the rates above. The precursor's uptake is how often an empty site gains it for at least a second. Where the bound molecule stays that long, every collision is assumed to count, less any that a calculated saddle before that state turns back. Otherwise it's the collisions times the chance of its likeliest reaction that leaves its central atom there. It has a range where a product can fall back or carry that atom off, or where the whole molecule, if it ignored its neighbours, would fill most sites but leaves within a second, as the further step that uses that state up takes a second or no time. Where r²SCAN+rVV10 has a by-product leave within that second, its calculated exit is the further step, and gives no range.", "log10_of_the_precursor's_uptake_on_Cu(100)_over_that_on_SiO₂": {"r²SCAN+rVV10": [7.6, 8.0, "6.8 to 9.4"], "rev-vdW-DF2": [8.3, "4.9 to 9.3", "2.3 to 10.2"], "optB88-vdW": [4.3, "1.9 to 5.9", "-0.2 to 7.3"], "spread": [4.0, 6.1, 7.0]}, "at_250_C": "By r²SCAN+rVV10, on Cu(100) the precursor binds by 2.1 eV and stays, and is assumed to be taken up at every collision, which is an upper limit, as any barrier on its way in is left out. On Cu(100) its bound state already has a bond far longer than in the gas, and so is partly reacted. On SiO₂ the precursor is taken up by reacting (O–H* + Ru(tmm)(CO)₃ → O–Ru(CO)₃(tmm·H)*), at about 10^-4 s⁻¹. Its calculated uptake is at least tenfold faster on Cu(100) by all 3 methods."}, "run_times": {"about": "Measured hours of all the calculations that this pair draws on, most of which other records share. A card is a GPU.", "programs": ["dft", "dft", "PET-MAD-S 1.6.0", "dft-python", "simple-dftd3 1.7"], "r²SCAN+rVV10": {"core_hours": 1097.45, "card_hours": 0.11}, "rev-vdW-DF2": {"core_hours": 38.63}, "optB88-vdW": {"core_hours": 76.66}, "HSE06-D3(BJ)": {"core_hours": 5.19, "card_hours": 0.09}, "ωB97M-V": {"core_hours": 29.33, "card_hours": 0.23}, "searches, and other runs": {"core_hours": 340.98, "card_hours": 0.19}}}